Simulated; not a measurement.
{"formula": "Y2Pd2In", "space_group": "P4/mbm", "property": "surface energy and work function", "of": {"face": "(1 1 0)", "termination": "half a plane of In, with Y at 0.82 Å beneath it as cut"}, "method": {"name": "r²SCAN on a slab", "program": "dft", "known_error": "In our r²SCAN tests, work functions were 0.2 eV too low on average and up to 0.7 (37 faces of 16 crystals), and five elements' mean surface energies within 21% of measurement; compounds' are untested."}, "notes": ["The surface stress is rough: in our test on one face of a metal, it went from 0.8 to 1.9 N/m with the mesh and the thickness.", "The cut leaves half of one plane on each side, and a face that ends in a whole plane can have very different values.", "The cut breaks 19.8 Y–In (3.40 Å), 9.9 Pd–In (3.04 Å) and 9.9 Y–Pd (2.84 Å) bonds per nm², for the two new faces together.", "The slab is bare and stoichiometric. A learned potential (PET-OMat) chose its cut and starting positions, from which r²SCAN relaxed it. A reconstruction may have been missed, and no other thickness was tried."], "caution": "The crystal's structure or ground state is in some doubt; see the notes after the results.", "structure": {"cell": {"a": 7.709, "c": 3.701}, "sites": [["Y", "4g", 0.1746, 0.6746, 0], ["Pd", "4h", 0.3726, 0.8726, 0.5], ["In", "2b", 0, 0, 0.5]], "relaxed_in": "r²SCAN", "starting_structure": "a calculated one from the Materials Project", "slab": {"atoms": 30, "thickness_A": 16.4, "surface_cell": {"a": 3.7, "b": 10.9, "gamma": 90.0}}}, "values": {"surface_energy_J_per_m2": 1.37, "work_function_eV": 3.84, "tensile_surface_stress_averaged_over_directions_N_per_m": 1.0, "outer_atoms_move_out_from_slab_middle_A": {"In": -0.17}}, "ground_state": {"method": "r²SCAN", "program": "dft", "energy_above_hull_meV_per_atom": 0, "magnetic_order": "none"}, "notes_on_the_results": {"notes": ["Another cut of this face gives 1.31 J/m², as the mean of its two sides.", "Another cut of this face gives 1.34 J/m², as the mean of its two sides.", "The remaining notes are on the crystal's structure and ground state.", "Learned potentials relaxed some other structures of this formula and put them higher, and DFT didn't calculate them, so one may still be lower."]}, "run_times": {"this_property": ["The learned potential PET-OMat, first guess at the structure, which DFT may not use (10 atoms): 8 s on 4 vCPUs (AMD EPYC).", "The learned potential PET-OMat, screening and relaxations of candidate slabs, 3 runs (at most 112 atoms): from 36 s (1 face) to 4.3 min (10 faces) on 16 vCPUs (AMD EPYC), summing to 5.8 min.", "r²SCAN relaxation in a fixed cell, 6 runs (cell with vacuum): from 45 s (20 atoms, 50 k-points, 4 steps) to 3.6 min (60 atoms, 20 k-points, 5 steps) on 16 vCPUs, summing to 9.2 min.", "r²SCAN single point, 11 runs: from 16 s (10 atoms, 1,080 k-points) to 3.9 min (60 atoms, 45 k-points, cell with vacuum) on 16 vCPUs (AMD EPYC), summing to 11 min.", "Together these used 7.1 vCPU-hours.", "These runs were for 6 cuts of its faces together."]}}